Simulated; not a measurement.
{"formula": "BaSr2TeO6", "space_group": "P2_1/c", "property": "lattice thermal conductivity", "of": {"temperature_K": 300}, "method": {"name": "harmonic phonons by finite displacements in r²SCAN", "program": "Our DFT code for the forces and phonopy 4.13 for the interpolation, with our own scripts for the force constants and sums", "known_error": "In our tests of r²SCAN, 11 of 136 crystals with a measured structure had an imaginary mode, and in 7 crystals whose lowest mode was at 20i to 73i cm⁻¹, VASP's lay within 9 cm⁻¹ of it."}, "notes": ["Wavevectors q are in the reciprocal axes of the conventional cell.", "The values leave out spin–orbit coupling.", "The remaining notes are on the crystal's structure and ground state.", "The gap in r²SCAN is typically 20 to 30% too narrow, by our tests."], "caution": "Some of these results are doubtful; see the notes after them.", "structure": {"cell": {"a": 5.91, "b": 6.292, "c": 10.334, "beta": 124.14}, "sites": [["Ba", "2a", 0, 0, 0], ["Sr", "4e", 0.2232, 0.0438, 0.7365], ["Te", "2d", 0.5, 0, 0.5], ["O", "4e", 0.1942, 0.1632, 0.4657], ["O", "4e", 0.2591, 0.7477, 0.9115], ["O", "4e", 0.4085, 0.0814, 0.2945]], "relaxed_in": "r²SCAN", "starting_structure": "a calculated one from the Alexandria database"}, "values": {"conductivity_W_per_m_K": null}, "ground_state": {"method": "r²SCAN", "program": "our DFT code", "energy_above_hull_meV_per_atom": 78, "magnetic_order": "none"}, "notes_on_the_results": {"notes": ["No conductivity was calculated, since the Boltzmann equation needs every phonon to be real.", "There are imaginary modes at 3 of the 8 wavevectors that were calculated. The lowest calculated mode is 75i cm⁻¹ at q = (1/2, 0, 0). It has 43% of its kinetic energy on O, 42% on Ba and 14% on Sr. O moves furthest. So the crystal would distort at 0 K, unless zero-point motion prevents it. Heat can make such a structure stable, which harmonic phonons can't show."]}, "run_times": {"this_property": ["Our DFT code, r²SCAN single point, 37 runs (20 atoms, 32 k-points): 26 to 44 s each on 4 vCPUs (Intel Xeon), summing to 20 min.", "Our DFT code, r²SCAN single point, 108 runs (40 atoms, 16 k-points): 8 to 54 s each on 16 vCPUs, summing to 36 min.", "Our DFT code, r²SCAN DFPT permittivity and Born charges with their ground state (20 atoms, 36 k-points, further k-points of its own for the field's response): 17 s on 16 vCPUs (Intel Xeon).", "phonopy, phonon spectrum and thermal properties from given force constants (20 atoms): 16 s on 4 vCPUs (Intel Xeon).", "phonopy, phonon density of states from given force constants (20 atoms): 5 s on 4 vCPUs (Intel Xeon).", "Together these used 11 vCPU-hours."]}}